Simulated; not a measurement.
{"formula": "CaY2In9", "space_group": "P4/mmm", "property": "relaxed structure and formation energy", "method": {"name": "r²SCAN", "program": "dft", "known_error": "On alloys and other crystals with few anions or none in our tests, it missed measured formation enthalpies by 0.05 eV per atom and volumes by 1.5% on average. Its competing phases and elements may have used any of our builds. Put on one zero, their energies agreed within 0.13 meV per atom in nine of ten, but about one magnetic run in fifty ended in another state."}, "notes": ["A learned potential took the relaxation's first steps, and DFT finished it. No distortion of lower symmetry was looked for, except any that an order of spins or orbitals brings, so the crystal may be unstable against one.", "The hull is built from a list of measured and predicted phases of these elements, in the same method. Most of those were relaxed by a learned potential and then loosely by DFT, which in a few left the potential's cell as it was.", "In our tests the cohesive energies of 22 transition metals missed by 0.4 eV per atom on average, and a compound carries its elements' errors in proportion.", "The states at the Fermi level are averaged over about 0.1 eV.", "A label such as In1 counts that element's sites, in the structure's order.", "The formation energy is relative to fcc Ca, hcp Y (ferromagnetic in r²SCAN, unlike the real metal; the moments lower that metal by about 40 meV per Y atom) and tetragonal In.", "Our list of phases has no other structure of this formula, so none was compared."], "values": {"formation_energy_eV_per_atom": -0.488, "energy_above_hull_meV_per_atom": 12, "cohesive_energy_eV_per_atom": 3.15, "band_gap_eV": 0.0, "states_at_fermi_level_per_eV_per_atom": 0.47, "unenhanced_sommerfeld_coefficient_mJ_per_K2_per_mol_of_atoms": 1.11, "density_g_per_cm3": 6.97, "volume_Å3_per_atom": 24.85, "magnetic_order": "none", "dimensions_of_bonding": 3, "is_polar": false, "nearest_neighbours_Å": {"Y–In": 3.25, "Ca–In": 3.27, "In–In": 3.27}, "neighbours": {"Ca": "12 In (4 at 3.27 and 8 at 3.29 Å) [cuboctahedron]", "Y": "12 In (4 at 3.25, 4 at 3.27 and 4 at 3.29 Å) [cuboctahedron]", "In1": "4 Ca at 3.27 Å and 8 In at 3.29 Å [cuboctahedron]", "In2": "4 Y at 3.25 Å and 8 In at 3.27 Å [cuboctahedron]", "In3": "8 In at 3.27 Å and 4 Y at 3.27 Å [cuboctahedron]", "In4": "8 In (6 at 3.27 and 2 at 3.29 Å), 2 Ca at 3.29 Å and 2 Y at 3.29 Å [cuboctahedron]"}, "lowest_mixture_of_other_formulas": [{"formula": "YIn3", "space_group": "Pm-3m", "share_of_atoms": 0.667, "formation_energy_eV_per_atom": -0.528, "structure_is_from": "the Materials Project"}, {"formula": "CaIn2", "space_group": "P6_3/mmc", "share_of_atoms": 0.25, "formation_energy_eV_per_atom": -0.594, "structure_is_from": "the Materials Project"}, {"formula": "In", "share_of_atoms": 0.083}], "energy_above_that_mixture_meV_per_atom": 12}, "structure": {"cell": {"a": 4.63, "c": 13.91}, "sites": [["Ca", "1a", 0, 0, 0], ["Y", "2g", 0, 0, 0.3362], ["In", "1c", 0.5, 0.5, 0], ["In", "2e", 0, 0.5, 0.5], ["In", "2h", 0.5, 0.5, 0.3337], ["In", "4i", 0, 0.5, 0.168]], "relaxed_in": "r²SCAN", "before_relaxation": {"source": "a calculated one from the Alexandria database", "space_group": "P4/mmm", "cell": {"a": 4.67, "c": 14.005}, "sites": [["Ca", "1a", 0, 0, 0], ["Y", "2g", 0, 0, 0.3365], ["In", "1c", 0.5, 0.5, 0], ["In", "2e", 0, 0.5, 0.5], ["In", "2h", 0.5, 0.5, 0.3336], ["In", "4i", 0, 0.5, 0.1683]]}}, "notes_on_the_results": {"notes": ["The relaxed crystal is itself among the listed phases, one from Alexandria.", "No lower state came from starting with parallel or opposed spins."]}, "run_times": {"relaxation_and_ground_state": ["The learned potential PET-MAD, first guess at the structure, which DFT may not use (12 atoms): 21 s on 4 vCPUs (AMD EPYC).", "r²SCAN single point, 6 runs (12 atoms): from 11 s (128 k-points, light settings) to 35 s (128 k-points, spin-polarised, light settings) on 4 vCPUs (AMD EPYC), summing to 2.1 min.", "r²SCAN single point, 4 runs (24 atoms, 64 k-points, spin-polarised, light settings): 10 to 16 s each on 16 vCPUs (AMD EPYC), summing to 49 s.", "r²SCAN relaxation, 2 runs (12 atoms, 4 steps): 9 s (128 k-points) and 10 s (288 k-points) on 16 vCPUs (AMD EPYC).", "r²SCAN single point with band energies (12 atoms, 144 k-points, bands at 102 k-points): 12 s on 16 vCPUs (AMD EPYC).", "Together these used 31 vCPU-minutes."]}}